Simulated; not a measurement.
{"material": "amorphous Nb₀.₆Ba₀.₄O₁.₃₈N₀.₃₅ on InGaSb₂", "family": "amorphous insulators on silicon, germanium and other cubic channels", "design": {"channel": "InGaSb2", "host": "Nb", "guest": "Ba", "share": 0.4, "nitrogen": 0.2}, "what": "one periodic stack of amorphous Nb₀.₆Ba₀.₄O₁.₃₈N₀.₃₅ and InGaSb₂(001), with two interfaces", "formula": "Ba23Ga24In24Nb35N23O88Sb40", "method": "A stack is periodic, with two abrupt interfaces on InGaSb₂(001), and has no native oxide, interlayer, hydrogen or fixed charge. Both of the channel's faces end in Ga and In. The insulator has just enough extra anions to take the electrons of the faces' cut bonds. The channel is an unstrained, ordered cell of eight atoms, and not a random alloy. The insulator was melted and quenched between the faces by the learned potential PET-MAD, with every mass set to 25 u, under restraints that keep the channel whole, its back bonds free of anions, the anions apart and the film unpolarised. Then r²SCAN relaxed it for up to about eight steps at one k-point, with the channel's inner planes held, and lined up the two sides by the potentials at their atoms. The insulator's edges are medians over 6 cells of the glass alone, which PET-MAD quenched and r²SCAN relaxed. They are from PBE0 with 1/ε∞ of exact exchange, in one snapshot of PET-MAD's zero-point and 300 K vibrations. The channel's edges are HSE06's at r²SCAN's lattice, with the valence edge raised as spin–orbit coupling raises r²SCAN's. The code is our DFT code, but for the channel's lattice and spin–orbit shift and the glass's ε∞, which are VASP's.", "check_against_measurements": {"summary": "This method failed its check, against internal photoemission from one group on 12 channels and photoemission from seven groups on silicon. Between channels, a change in the insulator's conduction edge over the channel's valence edge was 0.68 eV off (root mean square), where 0.5 was allowed and predicting no change gives 0.70. A change of insulator was 0.69 eV off for electrons, against 0.64, and 0.87 for holes, against 0.92. Without silica, both were about twice as far off as predicting no change. Against internal photoemission, the conduction edges of insulators other than silica lay 0.5 eV too low on silicon, on average, and 0.5 eV too high on germanium. Barriers for holes were 0.7 eV too high on average, and Al₂O₃'s and HfO₂'s on silicon 0.9 to 2.3 eV too high. Nine of the alloy channels weren't compared, SiGe among them. The channel's gap, which the barrier for electrons subtracts, is unchecked, as are the density, the permittivity and the bonds.", "properties": {}}, "caveats": ["The potential feels no long-range field, and it sets where the ions near the interface end up, and so the interface's dipole. Melting eight pairs again in r²SCAN moved their mean barriers by up to 0.7 eV, and the standard errors leave that out.", "A stack has a gap if r²SCAN gives it over 0.3 eV at its one k-point. The others are averaged in, and the mean is unsound if they are the majority.", "By our own rule, a cell is partly crystallised if its cations' strongest Bragg peak is over half a perfect crystal's. Glassy ones have 0.15 to 0.4 of it, and some lie between.", "The hybrid's gaps of these glasses can miss those of real films by about 2 eV either way. Silica's is 9.9 eV against a measured 8.9 (Afanas'ev and Stesmans, 2000)."], "caution": "Some of these results are doubtful; see the notes after them.", "this_stack": {"electron_barrier_ev": 1.074, "hole_barrier_ev": 3.466, "r2scan_gap_at_one_k_point_ev": 0.636}, "mean_of_all_stacks": {"electron_barrier_ev": 1.633, "hole_barrier_ev": 2.907, "percent_with_a_gap": 90.0}, "partly_crystallised": false, "strongest_bragg_peak_of_the_cations": 0.209, "mean_atom_of_the_channel_faces": {"bonds_to_insulator_anions": 2.125, "bonds_to_insulator_cations": 0.125, "bonds_along_the_face": 0.0, "share_with_under_four_bonds": 0.062}, "largest_force_left_ev_angstrom": 0.227, "quench_ps": 13.8, "structure_from_learned_potential": {"lattice_angstrom": [[12.697, 0.0, 0.0], [0.0, 12.697, 0.0], [0.0, 0.0, 39.354]], "sites_fractional": [["Ga", 0.044, 0.0195, 0.3989], ["In", 0.1578, 0.2596, 0.4171], ["Ga", 0.9885, 0.4928, 0.3927], ["In", 0.2818, 0.7971, 0.4026], ["Ga", 0.4704, 0.9907, 0.4067], ["In", 0.7787, 0.3063, 0.404], ["Ga", 0.5394, 0.5453, 0.3987], ["In", 0.7244, 0.7551, 0.3988], ["Sb", 0.1127, 0.3717, 0.3585], ["Sb", 0.3782, 0.1427, 0.367], ["Sb", 0.1257, 0.8761, 0.3586], ["Sb", 0.3906, 0.6432, 0.3636], ["Sb", 0.616, 0.3815, 0.362], ["Sb", 0.8883, 0.1349, 0.3686], ["Sb", 0.6006, 0.8873, 0.3615], ["Sb", 0.8841, 0.6464, 0.3616], ["Ga", 0.9941, 0.2456, 0.3215], ["In", 0.2643, 0.0126, 0.3236], ["Ga", 0.0045, 0.7552, 0.3206], ["In", 0.2587, 0.5068, 0.3241], ["Ga", 0.4978, 0.2448, 0.3239], ["In", 0.7544, 0.0073, 0.3251], ["Ga", 0.5026, 0.7546, 0.3204], ["In", 0.7546, 0.5062, 0.3233], ["Sb", 0.1164, 0.125, 0.2823], ["Sb", 0.3836, 0.375, 0.2823], ["Sb", 0.1164, 0.625, 0.2823], ["Sb", 0.3836, 0.875, 0.2823], ["Sb", 0.6164, 0.125, 0.2823], ["Sb", 0.8836, 0.375, 0.2823], ["Sb", 0.6164, 0.625, 0.2823], ["Sb", 0.8836, 0.875, 0.2823], ["Ga", 0.0, 0.0, 0.242], ["In", 0.25, 0.25, 0.242], ["Ga", 0.0, 0.5, 0.242], ["In", 0.25, 0.75, 0.242], ["Ga", 0.5, 0.0, 0.242], ["In", 0.75, 0.25, 0.242], ["Ga", 0.5, 0.5, 0.242], ["In", 0.75, 0.75, 0.242], ["Sb", 0.1164, 0.375, 0.2017], ["Sb", 0.3836, 0.125, 0.2017], ["Sb", 0.1164, 0.875, 0.2017], ["Sb", 0.3836, 0.625, 0.2017], ["Sb", 0.6164, 0.375, 0.2017], ["Sb", 0.8836, 0.125, 0.2017], ["Sb", 0.6164, 0.875, 0.2017], ["Sb", 0.8836, 0.625, 0.2017], ["Ga", 0.0, 0.25, 0.1613], ["In", 0.25, 0.0, 0.1613], ["Ga", 0.0, 0.75, 0.1613], ["In", 0.25, 0.5, 0.1613], ["Ga", 0.5, 0.25, 0.1613], ["In", 0.75, 0.0, 0.1613], ["Ga", 0.5, 0.75, 0.1613], ["In", 0.75, 0.5, 0.1613], ["Sb", 0.1164, 0.125, 0.121], ["Sb", 0.3836, 0.375, 0.121], ["Sb", 0.1164, 0.625, 0.121], ["Sb", 0.3836, 0.875, 0.121], ["Sb", 0.6164, 0.125, 0.121], ["Sb", 0.8836, 0.375, 0.121], ["Sb", 0.6164, 0.625, 0.121], ["Sb", 0.8836, 0.875, 0.121], ["Ga", 0.0032, 0.9948, 0.0787], ["In", 0.2602, 0.2402, 0.0805], ["Ga", 0.9926, 0.5058, 0.0845], ["In", 0.2441, 0.7563, 0.0782], ["Ga", 0.4963, 0.0053, 0.0841], ["In", 0.75, 0.2468, 0.0761], ["Ga", 0.4922, 0.5073, 0.0796], ["In", 0.7504, 0.7535, 0.0785], ["Sb", 0.1157, 0.3805, 0.0519], ["Sb", 0.4133, 0.1367, 0.0425], ["Sb", 0.1013, 0.865, 0.0359], ["Sb", 0.3911, 0.6442, 0.0376], ["Sb", 0.5852, 0.3712, 0.0349], ["Sb", 0.8905, 0.1217, 0.0336], ["Sb", 0.6204, 0.9019, 0.0415], ["Sb", 0.8781, 0.6108, 0.04], ["Ga", 0.0492, 0.2397, 0.0066], ["In", 0.256, 0.0083, 0.0174], ["Ga", 0.0229, 0.6502, 0.9925], ["In", 0.2326, 0.5111, 0.0101], ["Ga", 0.4496, 0.3306, 0.9826], ["In", 0.7321, 0.0234, 0.9907], ["Ga", 0.4678, 0.8276, 0.003], ["In", 0.7002, 0.5252, 0.0019], ["Nb", 0.7686, 0.9153, 0.7939], ["Nb", 0.8075, 0.585, 0.9359], ["O", 0.151, 0.1172, 0.7726], ["Nb", 0.5173, 0.1232, 0.4779], ["Nb", 0.3032, 0.9544, 0.8375], ["Nb", 0.1097, 0.6422, 0.4623], ["O", 0.6267, 0.2182, 0.5972], ["Ba", 0.4708, 0.0365, 0.9365], ["O", 0.3854, 0.4747, 0.66], ["Ba", 0.4905, 0.9498, 0.6552], ["Nb", 0.2092, 0.6987, 0.7219], ["Ba", 0.4836, 0.4864, 0.599], ["O", 0.742, 0.8234, 0.7501], ["O", 0.7394, 0.2588, 0.662], ["O", 0.7569, 0.8803, 0.9611], ["O", 0.4174, 0.1158, 0.7445], ["Nb", 0.7138, 0.1627, 0.8321], ["O", 0.2247, 0.7153, 0.4468], ["Nb", 0.2212, 0.2506, 0.9676], ["O", 0.4458, 0.7237, 0.7682], ["O", 0.4603, 0.1764, 0.6525], ["O", 0.4505, 0.0191, 0.8431], ["Nb", 0.2816, 0.7478, 0.5913], ["Nb", 0.4056, 0.3252, 0.9084], ["Ba", 0.0404, 0.7436, 0.6459], ["O", 0.1561, 0.8221, 0.599], ["Nb", 0.368, 0.5932, 0.7742], ["N", 0.2563, 0.6002, 0.6081], ["Nb", 0.6292, 0.8891, 0.4711], ["Nb", 0.1428, 0.1784, 0.5061], ["N", 0.5767, 0.1442, 0.801], ["O", 0.5924, 0.0059, 0.7112], ["Ba", 0.4474, 0.3031, 0.7034], ["O", 0.9347, 0.8324, 0.8679], ["O", 0.5389, 0.6472, 0.551], ["Nb", 0.1713, 0.0753, 0.8934], ["Nb", 0.8136, 0.9652, 0.6489], ["Ba", 0.806, 0.1975, 0.7196], ["Nb", 0.8843, 0.3809, 0.7893], ["O", 0.7622, 0.6486, 0.5167], ["O", 0.8756, 0.094, 0.6324], ["O", 0.916, 0.3645, 0.7439], ["O", 0.3609, 0.4659, 0.5479], ["N", 0.6905, 0.6484, 0.9663], ["N", 0.1646, 0.7661, 0.8931], ["N", 0.4069, 0.2879, 0.5848], ["Ba", 0.1426, 0.4628, 0.5538], ["O", 0.2638, 0.3517, 0.9135], ["O", 0.4999, 0.2737, 0.5148], ["Nb", 0.6587, 0.5739, 0.5369], ["Nb", 0.0758, 0.8596, 0.868], ["Nb", 0.4024, 0.8732, 0.7597], ["O", 0.4723, 0.5036, 0.7647], ["O", 0.3095, 0.3782, 0.9867], ["O", 0.7367, 0.786, 0.8156], ["Nb", 0.4074, 0.3677, 0.4467], ["O", 0.208, 0.1291, 0.934], ["O", 0.9874, 0.7298, 0.47], ["O", 0.7224, 0.0292, 0.7604], ["Ba", 0.5585, 0.833, 0.8479], ["Nb", 0.2914, 0.1611, 0.7708], ["Nb", 0.4832, 0.1784, 0.6059], ["O", 0.3574, 0.9078, 0.985], ["O", 0.9401, 0.4473, 0.5579], ["Nb", 0.2689, 0.5593, 0.6544], ["Nb", 0.7159, 0.924, 0.715], ["O", 0.5279, 0.9301, 0.775], ["N", 0.1512, 0.9703, 0.8394], ["O", 0.1378, 0.5531, 0.8658], ["O", 0.9713, 0.9385, 0.432], ["O", 0.0637, 0.5456, 0.431], ["N", 0.8362, 0.9943, 0.6968], ["O", 0.0146, 0.3609, 0.809], ["Nb", 0.6403, 0.3318, 0.4907], ["Nb", 0.6639, 0.7821, 0.9427], ["Nb", 0.4293, 0.557, 0.8551], ["N", 0.3454, 0.206, 0.8138], ["Nb", 0.9045, 0.8564, 0.4636], ["O", 0.9362, 0.6326, 0.9533], ["Nb", 0.3724, 0.3215, 0.538], ["N", 0.429, 0.4144, 0.8681], ["Nb", 0.8132, 0.3846, 0.5635], ["Ba", 0.3993, 0.6162, 0.4982], ["Ba", 0.2155, 0.3666, 0.8437], ["O", 0.4642, 0.0469, 0.5114], ["O", 0.8965, 0.8626, 0.6306], ["O", 0.8309, 0.146, 0.8617], ["O", 0.6971, 0.8654, 0.6713], ["O", 0.8551, 0.5132, 0.8968], ["O", 0.1477, 0.4977, 0.6702], ["O", 0.1539, 0.5834, 0.5015], ["O", 0.4593, 0.0417, 0.5933], ["Nb", 0.2109, 0.6731, 0.8572], ["N", 0.7623, 0.8258, 0.4489], ["O", 0.3118, 0.9751, 0.7863], ["Ba", 0.4931, 0.8833, 0.5499], ["O", 0.908, 0.9452, 0.7958], ["N", 0.6147, 0.4771, 0.5005], ["Ba", 0.099, 0.9089, 0.7746], ["O", 0.8832, 0.426, 0.4141], ["O", 0.3975, 0.8088, 0.6105], ["O", 0.7108, 0.9983, 0.8307], ["O", 0.3929, 0.2208, 0.9554], ["O", 0.2514, 0.7927, 0.7553], ["O", 0.533, 0.2844, 0.4519], ["O", 0.51, 0.3792, 0.9396], ["Ba", 0.8068, 0.9716, 0.899], ["O", 0.7525, 0.7053, 0.9069], ["O", 0.3992, 0.8933, 0.7154], ["O", 0.3048, 0.7644, 0.5454], ["O", 0.6497, 0.6191, 0.4161], ["O", 0.266, 0.6986, 0.6767], ["Ba", 0.2899, 0.7396, 0.9477], ["N", 0.5615, 0.0091, 0.4461], ["O", 0.6815, 0.1055, 0.949], ["O", 0.0285, 0.1255, 0.5302], ["N", 0.0851, 0.3108, 0.9647], ["O", 0.6569, 0.1664, 0.4908], ["O", 0.6222, 0.8757, 0.9049], ["N", 0.2322, 0.2664, 0.5337], ["O", 0.5201, 0.7983, 0.9595], ["O", 0.7292, 0.3483, 0.4536], ["O", 0.8004, 0.2596, 0.8], ["O", 0.1076, 0.259, 0.4678], ["O", 0.7773, 0.4524, 0.9582], ["O", 0.3514, 0.6443, 0.8856], ["Nb", 0.7504, 0.1832, 0.6242], ["N", 0.3189, 0.5735, 0.8206], ["O", 0.6732, 0.942, 0.5112], ["O", 0.9156, 0.9266, 0.5034], ["Ba", 0.8144, 0.1039, 0.5256], ["O", 0.687, 0.0387, 0.6301], ["N", 0.1855, 0.1609, 0.0036], ["O", 0.8212, 0.51, 0.7974], ["O", 0.0706, 0.7244, 0.7153], ["O", 0.3335, 0.8161, 0.8383], ["N", 0.1611, 0.0911, 0.4176], ["O", 0.3421, 0.3983, 0.4859], ["Ba", 0.1022, 0.9249, 0.5376], ["O", 0.0536, 0.9855, 0.9002], ["N", 0.3451, 0.9286, 0.4278], ["O", 0.6104, 0.2144, 0.7329], ["O", 0.4577, 0.5034, 0.4361], ["O", 0.1135, 0.7529, 0.8292], ["Ba", 0.8662, 0.6497, 0.8503], ["O", 0.3736, 0.155, 0.4548], ["O", 0.5305, 0.7935, 0.4831], ["Ba", 0.7099, 0.2899, 0.9241], ["O", 0.2757, 0.2829, 0.7443], ["Ba", 0.1205, 0.4038, 0.7295], ["O", 0.8329, 0.2599, 0.5906], ["Ba", 0.7902, 0.5509, 0.4587], ["Nb", 0.4746, 0.1648, 0.8383], ["Nb", 0.2706, 0.0468, 0.4486], ["O", 0.2997, 0.9969, 0.8868], ["Ba", 0.9994, 0.1391, 0.8225], ["O", 0.7675, 0.3196, 0.5226], ["Ba", 0.6528, 0.6333, 0.778], ["N", 0.2048, 0.0424, 0.4929], ["N", 0.15, 0.6071, 0.9753], ["Nb", 0.566, 0.0945, 0.7548], ["N", 0.2505, 0.5693, 0.7427], ["O", 0.4223, 0.192, 0.8871], ["Ba", 0.0668, 0.4777, 0.9269], ["N", 0.707, 0.4828, 0.5741], ["N", 0.6178, 0.2194, 0.8611], ["O", 0.1357, 0.189, 0.8668], ["O", 0.3055, 0.3358, 0.4157], ["O", 0.5509, 0.6166, 0.8374]]}, "structure_after_r2scan": {"lattice_angstrom": [[12.697, 0.0, 0.0], [0.0, 12.697, 0.0], [0.0, 0.0, 39.354]], "sites_fractional": [["Ga", 0.038, 0.0122, 0.398], ["In", 0.1364, 0.252, 0.4207], ["Ga", 0.9814, 0.4875, 0.3918], ["In", 0.2809, 0.7882, 0.4023], ["Ga", 0.4695, 0.9828, 0.4054], ["In", 0.7794, 0.2951, 0.4043], ["Ga", 0.533, 0.5261, 0.3994], ["In", 0.7162, 0.7361, 0.3988], ["Sb", 0.1091, 0.3646, 0.3601], ["Sb", 0.3796, 0.1404, 0.3681], ["Sb", 0.1249, 0.8698, 0.3588], ["Sb", 0.3903, 0.6353, 0.3642], ["Sb", 0.617, 0.3713, 0.362], ["Sb", 0.8864, 0.1294, 0.3676], ["Sb", 0.5984, 0.8766, 0.3619], ["Sb", 0.8809, 0.6413, 0.3613], ["Ga", 0.9921, 0.2432, 0.321], ["In", 0.2628, 0.011, 0.3242], ["Ga", 0.0018, 0.7527, 0.3204], ["In", 0.2545, 0.5016, 0.325], ["Ga", 0.4953, 0.2408, 0.3231], ["In", 0.7494, 0.0018, 0.3252], ["Ga", 0.4985, 0.7494, 0.32], ["In", 0.7508, 0.5013, 0.3231], ["Sb", 0.1164, 0.125, 0.2823], ["Sb", 0.3836, 0.375, 0.2823], ["Sb", 0.1164, 0.625, 0.2823], ["Sb", 0.3836, 0.875, 0.2823], ["Sb", 0.6164, 0.125, 0.2823], ["Sb", 0.8836, 0.375, 0.2823], ["Sb", 0.6164, 0.625, 0.2823], ["Sb", 0.8836, 0.875, 0.2823], ["Ga", 0.0, 0.0, 0.242], ["In", 0.25, 0.25, 0.242], ["Ga", 0.0, 0.5, 0.242], ["In", 0.25, 0.75, 0.242], ["Ga", 0.5, 0.0, 0.242], ["In", 0.75, 0.25, 0.242], ["Ga", 0.5, 0.5, 0.242], ["In", 0.75, 0.75, 0.242], ["Sb", 0.1164, 0.375, 0.2017], ["Sb", 0.3836, 0.125, 0.2017], ["Sb", 0.1164, 0.875, 0.2017], ["Sb", 0.3836, 0.625, 0.2017], ["Sb", 0.6164, 0.375, 0.2017], ["Sb", 0.8836, 0.125, 0.2017], ["Sb", 0.6164, 0.875, 0.2017], ["Sb", 0.8836, 0.625, 0.2017], ["Ga", 0.0, 0.25, 0.1613], ["In", 0.25, 0.0, 0.1613], ["Ga", 0.0, 0.75, 0.1613], ["In", 0.25, 0.5, 0.1613], ["Ga", 0.5, 0.25, 0.1613], ["In", 0.75, 0.0, 0.1613], ["Ga", 0.5, 0.75, 0.1613], ["In", 0.75, 0.5, 0.1613], ["Sb", 0.1164, 0.125, 0.121], ["Sb", 0.3836, 0.375, 0.121], ["Sb", 0.1164, 0.625, 0.121], ["Sb", 0.3836, 0.875, 0.121], ["Sb", 0.6164, 0.125, 0.121], ["Sb", 0.8836, 0.375, 0.121], ["Sb", 0.6164, 0.625, 0.121], ["Sb", 0.8836, 0.875, 0.121], ["Ga", 0.0025, 0.9939, 0.0782], ["In", 0.2613, 0.2393, 0.0814], ["Ga", 0.9959, 0.5026, 0.0845], ["In", 0.2438, 0.755, 0.0785], ["Ga", 0.4994, 0.0039, 0.0836], ["In", 0.7519, 0.245, 0.0765], ["Ga", 0.4959, 0.504, 0.0797], ["In", 0.752, 0.752, 0.079], ["Sb", 0.118, 0.3779, 0.0509], ["Sb", 0.4121, 0.1348, 0.042], ["Sb", 0.0999, 0.8601, 0.0349], ["Sb", 0.3911, 0.6401, 0.0382], ["Sb", 0.5873, 0.3668, 0.0345], ["Sb", 0.8917, 0.1229, 0.0327], ["Sb", 0.6194, 0.8955, 0.0414], ["Sb", 0.8848, 0.6125, 0.0406], ["Ga", 0.0519, 0.2376, 0.0057], ["In", 0.2572, 0.0033, 0.0168], ["Ga", 0.0296, 0.6503, 0.993], ["In", 0.2378, 0.5054, 0.0092], ["Ga", 0.45, 0.3195, 0.9829], ["In", 0.7317, 0.0181, 0.9925], ["Ga", 0.4669, 0.8173, 0.0037], ["In", 0.7155, 0.5171, 0.0044], ["Nb", 0.7744, 0.8987, 0.7968], ["Nb", 0.8111, 0.5814, 0.9371], ["O", 0.1568, 0.1052, 0.7721], ["Nb", 0.5166, 0.1037, 0.4782], ["Nb", 0.3034, 0.9361, 0.8365], ["Nb", 0.1143, 0.6313, 0.4607], ["O", 0.6459, 0.1994, 0.597], ["Ba", 0.4765, 0.0228, 0.9368], ["O", 0.3904, 0.4563, 0.6605], ["Ba", 0.5075, 0.9292, 0.6543], ["Nb", 0.2068, 0.6777, 0.7205], ["Ba", 0.4825, 0.4653, 0.5986], ["O", 0.7495, 0.8042, 0.7524], ["O", 0.7127, 0.2542, 0.6665], ["O", 0.7535, 0.8725, 0.9629], ["O", 0.4219, 0.0908, 0.7433], ["Nb", 0.7172, 0.1481, 0.8336], ["O", 0.2339, 0.6986, 0.4462], ["Nb", 0.2221, 0.241, 0.9661], ["O", 0.4446, 0.7069, 0.7673], ["O", 0.4797, 0.1467, 0.6511], ["O", 0.4496, 0.0022, 0.8429], ["Nb", 0.2827, 0.7208, 0.5899], ["Nb", 0.408, 0.3119, 0.9083], ["Ba", 0.0417, 0.7223, 0.645], ["O", 0.1542, 0.79, 0.5966], ["Nb", 0.3713, 0.5739, 0.773], ["N", 0.2612, 0.5733, 0.6073], ["Nb", 0.6259, 0.8683, 0.4702], ["Nb", 0.1375, 0.1549, 0.5083], ["N", 0.5825, 0.1225, 0.8022], ["O", 0.6064, 0.9936, 0.7118], ["Ba", 0.4604, 0.2783, 0.7005], ["O", 0.935, 0.8193, 0.868], ["O", 0.5373, 0.6244, 0.5516], ["Nb", 0.1767, 0.0578, 0.8935], ["Nb", 0.8344, 0.965, 0.6555], ["Ba", 0.8098, 0.1829, 0.7207], ["Nb", 0.8871, 0.3661, 0.7903], ["O", 0.7604, 0.6299, 0.518], ["O", 0.8816, 0.1131, 0.6524], ["O", 0.9211, 0.3473, 0.7451], ["O", 0.3573, 0.4378, 0.5496], ["N", 0.6961, 0.6425, 0.9686], ["N", 0.1614, 0.7477, 0.8926], ["N", 0.4181, 0.2594, 0.5852], ["Ba", 0.1423, 0.4374, 0.5488], ["O", 0.2656, 0.337, 0.912], ["O", 0.5012, 0.2493, 0.5159], ["Nb", 0.659, 0.5528, 0.5381], ["Nb", 0.0754, 0.8443, 0.8676], ["Nb", 0.4054, 0.8558, 0.7577], ["O", 0.4775, 0.4869, 0.7636], ["O", 0.3116, 0.3703, 0.9856], ["O", 0.7375, 0.7699, 0.8176], ["Nb", 0.402, 0.3357, 0.4478], ["O", 0.2095, 0.1125, 0.9342], ["O", 0.001, 0.7293, 0.4699], ["O", 0.7253, 0.0087, 0.7632], ["Ba", 0.5619, 0.8188, 0.8505], ["Nb", 0.2987, 0.143, 0.7698], ["Nb", 0.5026, 0.1535, 0.6045], ["O", 0.3601, 0.901, 0.9848], ["O", 0.9356, 0.4275, 0.5545], ["Nb", 0.2705, 0.5355, 0.6537], ["Nb", 0.7281, 0.9072, 0.718], ["O", 0.5296, 0.9107, 0.7744], ["N", 0.1534, 0.9552, 0.8385], ["O", 0.1426, 0.5378, 0.8639], ["O", 0.9601, 0.9326, 0.4305], ["O", 0.0612, 0.5398, 0.4294], ["N", 0.8531, 0.9759, 0.705], ["O", 0.0143, 0.3451, 0.8114], ["Nb", 0.6431, 0.3072, 0.4917], ["Nb", 0.6628, 0.772, 0.9447], ["Nb", 0.4322, 0.5458, 0.8546], ["N", 0.3502, 0.1905, 0.8127], ["Nb", 0.9022, 0.8439, 0.4617], ["O", 0.9389, 0.6317, 0.9544], ["Nb", 0.3737, 0.2949, 0.5388], ["N", 0.4336, 0.4044, 0.869], ["Nb", 0.8127, 0.3656, 0.5654], ["Ba", 0.4004, 0.5868, 0.4962], ["Ba", 0.22, 0.3512, 0.8441], ["O", 0.4592, 0.0278, 0.5114], ["O", 0.9279, 0.8768, 0.6353], ["O", 0.8342, 0.1316, 0.8628], ["O", 0.7181, 0.8589, 0.6721], ["O", 0.8635, 0.5099, 0.8981], ["O", 0.1511, 0.47, 0.6693], ["O", 0.1558, 0.5661, 0.4993], ["O", 0.4839, 0.0153, 0.5922], ["Nb", 0.2122, 0.6605, 0.8562], ["N", 0.7595, 0.8062, 0.4487], ["O", 0.3142, 0.9582, 0.7853], ["Ba", 0.4907, 0.8571, 0.5471], ["O", 0.9142, 0.9287, 0.7985], ["N", 0.6178, 0.4531, 0.5027], ["Ba", 0.1003, 0.8978, 0.7727], ["O", 0.8807, 0.4169, 0.4146], ["O", 0.3943, 0.7875, 0.6097], ["O", 0.7169, 0.9819, 0.8328], ["O", 0.3932, 0.2114, 0.9541], ["O", 0.2504, 0.7843, 0.7497], ["O", 0.5385, 0.2621, 0.4533], ["O", 0.5127, 0.3658, 0.9398], ["Ba", 0.808, 0.96, 0.902], ["O", 0.7476, 0.6956, 0.9077], ["O", 0.4138, 0.8725, 0.7135], ["O", 0.3068, 0.7343, 0.5442], ["O", 0.6405, 0.6027, 0.418], ["O", 0.2614, 0.6765, 0.675], ["Ba", 0.2929, 0.7341, 0.9472], ["N", 0.559, 0.9906, 0.4459], ["O", 0.6809, 0.0965, 0.9497], ["O", 0.03, 0.0945, 0.5338], ["N", 0.0897, 0.3071, 0.9632], ["O", 0.6566, 0.1423, 0.4924], ["O", 0.6214, 0.8706, 0.9064], ["N", 0.2335, 0.2402, 0.5356], ["O", 0.5176, 0.7836, 0.9599], ["O", 0.7362, 0.326, 0.456], ["O", 0.8024, 0.2454, 0.801], ["O", 0.094, 0.2428, 0.4727], ["O", 0.7821, 0.4472, 0.9585], ["O", 0.3536, 0.6338, 0.8845], ["Nb", 0.7593, 0.1831, 0.6303], ["N", 0.3233, 0.5573, 0.8195], ["O", 0.6679, 0.9187, 0.5109], ["O", 0.9101, 0.911, 0.5022], ["Ba", 0.8067, 0.0746, 0.5273], ["O", 0.7178, 0.029, 0.6298], ["N", 0.1854, 0.1553, 0.0027], ["O", 0.8243, 0.4955, 0.798], ["O", 0.0674, 0.6958, 0.714], ["O", 0.3309, 0.7967, 0.8366], ["N", 0.1519, 0.0843, 0.4189], ["O", 0.3472, 0.3729, 0.4882], ["Ba", 0.0997, 0.8958, 0.533], ["O", 0.0584, 0.9683, 0.9], ["N", 0.3391, 0.9252, 0.4262], ["O", 0.614, 0.1982, 0.7358], ["O", 0.455, 0.4701, 0.4356], ["O", 0.1131, 0.7396, 0.8284], ["Ba", 0.8688, 0.636, 0.8506], ["O", 0.3734, 0.1497, 0.4558], ["O", 0.5271, 0.7723, 0.4819], ["Ba", 0.7089, 0.282, 0.9258], ["O", 0.2866, 0.2621, 0.7424], ["Ba", 0.1266, 0.3795, 0.728], ["O", 0.8473, 0.2674, 0.6015], ["Ba", 0.7828, 0.5341, 0.4589], ["Nb", 0.4765, 0.1473, 0.8379], ["Nb", 0.2679, 0.0422, 0.447], ["O", 0.3028, 0.9762, 0.8865], ["Ba", 0.0021, 0.1258, 0.8239], ["O", 0.7616, 0.2868, 0.5278], ["Ba", 0.6554, 0.6177, 0.779], ["N", 0.2013, 0.0263, 0.4915], ["N", 0.1539, 0.6026, 0.9746], ["Nb", 0.5699, 0.0754, 0.7557], ["N", 0.2505, 0.5508, 0.7425], ["O", 0.4224, 0.18, 0.8853], ["Ba", 0.0695, 0.4765, 0.9264], ["N", 0.7099, 0.468, 0.5766], ["N", 0.6196, 0.2034, 0.862], ["O", 0.1415, 0.1717, 0.8669], ["O", 0.2859, 0.3205, 0.4213], ["O", 0.5556, 0.6043, 0.8375]]}, "definitions": "The barrier for holes is the channel's valence edge less the insulator's, and that for electrons is the insulator's conduction edge less the channel's. By our own rule, the glass's valence edge passes over one filled level for every 20 anions, which in oxides usually puts it 0.2 to 0.7 eV under the highest, and with nitrogen can put it further. Its conduction edge passes over up to as many empty levels that are spread over fewer than ten atoms.", "notes_on_the_results": {"caveats": ["The channel has next to no gap in this calculation, and any that the real one has would lower the barrier for electrons."]}, "run_times": ["r²SCAN and HSE06 on the channel's crystal in our DFT code (8 atoms): 296 s on 16 vCPUs (Intel Xeon).", "melt, quench and vibrations of the glass with PET-MAD, 6 runs (96 atoms): 869 to 2,609 s each on 4 vCPUs (AMD EPYC, Intel Xeon).", "r²SCAN relaxation of the glass in our DFT code, 6 runs (96 atoms): 337 to 825 s each on 16 vCPUs (AMD EPYC, Intel Xeon).", "levels of the glass in our DFT code, once with HSE06 and twice with dielectric-dependent PBE0, 6 runs (96 atoms): 291 to 549 s each on 16 vCPUs (AMD EPYC).", "melt and quench of the insulator on the channel with PET-MAD, 10 runs (257 atoms): 1,080 to 1,314 s each on 16 vCPUs (AMD EPYC).", "r²SCAN relaxation of the stack in our DFT code, 10 runs (257 atoms): 516 to 877 s each on 16 vCPUs (AMD EPYC, Intel Xeon)."]}